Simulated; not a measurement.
{"material": "amorphous Hf₀.₈Zr₀.₂O₁.₄₅N₀.₃₆ on Si", "family": "amorphous insulators on silicon, germanium and other cubic channels", "design": {"channel": "Si", "host": "Hf", "guest": "Zr", "share": 0.2, "nitrogen": 0.2}, "what": "one periodic stack of amorphous Hf₀.₈Zr₀.₂O₁.₄₅N₀.₃₆ and Si(001), with two interfaces", "formula": "Hf32Zr8N18O69Si88", "method": "A stack is periodic, with two abrupt interfaces on Si(001), and has no native oxide, interlayer, hydrogen or fixed charge. The insulator has just enough extra anions to take the electrons of the faces' cut bonds. The insulator was melted and quenched between the faces by the learned potential PET-MAD, with every mass set to 25 u, under restraints that keep the channel whole, its back bonds free of anions, the anions apart and the film unpolarised. Then r²SCAN relaxed it for up to about eight steps at one k-point, with the channel's inner planes held, and lined up the two sides by the potentials at their atoms. The insulator's edges are medians over 6 cells of the glass alone, which PET-MAD quenched and r²SCAN relaxed. They are from PBE0 with 1/ε∞ of exact exchange, in one snapshot of PET-MAD's zero-point and 300 K vibrations. The channel's edges are HSE06's at r²SCAN's lattice, with the valence edge raised as spin–orbit coupling raises r²SCAN's. The code is our DFT code, but for the channel's lattice and spin–orbit shift and the glass's ε∞, which are VASP's.", "check_against_measurements": {"summary": "This method failed its check, against internal photoemission from one group on 12 channels and photoemission from seven groups on silicon. Between channels, a change in the insulator's conduction edge over the channel's valence edge was 0.68 eV off (root mean square), where 0.5 was allowed and predicting no change gives 0.70. A change of insulator was 0.69 eV off for electrons, against 0.64, and 0.87 for holes, against 0.92. Without silica, both were about twice as far off as predicting no change. Against internal photoemission, the conduction edges of insulators other than silica lay 0.5 eV too low on silicon, on average, and 0.5 eV too high on germanium. Barriers for holes were 0.7 eV too high on average, and Al₂O₃'s and HfO₂'s on silicon 0.9 to 2.3 eV too high. Nine of the alloy channels weren't compared, SiGe among them. The channel's gap, which the barrier for electrons subtracts, is unchecked, as are the density, the permittivity and the bonds.", "properties": {}}, "caveats": ["The potential feels no long-range field, and it sets where the ions near the interface end up, and so the interface's dipole. Melting eight pairs again in r²SCAN moved their mean barriers by up to 0.7 eV, and the standard errors leave that out.", "A stack has a gap if r²SCAN gives it over 0.3 eV at its one k-point. The others are averaged in, and the mean is unsound if they are the majority.", "By our own rule, a cell is partly crystallised if its cations' strongest Bragg peak is over half a perfect crystal's. Glassy ones have 0.15 to 0.4 of it, and some lie between.", "The hybrid's gaps of these glasses can miss those of real films by about 2 eV either way. Silica's is 9.9 eV against a measured 8.9 (Afanas'ev and Stesmans, 2000)."], "against_photoemission": "This very pair wasn't compared. In the check's HfO₂ on Si, the insulator's conduction edge over the channel's valence edge is 0.65 eV below the median of 3 series of measurements (whose values span 0.1 eV), and the barrier for holes is 1.12 eV above the median of 6 series of measurements (whose values span 0.6 eV). In the check's Hf₀.₉Si₀.₁O₂ on Si, the insulator's conduction edge over the channel's valence edge is 0.25 eV below one group's measured value, and the barrier for holes is 0.63 eV above one group's measured value. Nitrogen moves the valence edge, and this design may miss by another amount.", "this_stack": {"electron_barrier_ev": 0.9, "hole_barrier_ev": 2.617, "r2scan_gap_at_one_k_point_ev": 1.3}, "mean_of_all_stacks": {"electron_barrier_ev": 0.826, "hole_barrier_ev": 2.692, "percent_with_a_gap": 100.0}, "partly_crystallised": false, "strongest_bragg_peak_of_the_cations": 0.483, "mean_atom_of_the_channel_faces": {"bonds_to_insulator_anions": 2.0, "bonds_to_insulator_cations": 0.0, "bonds_along_the_face": 0.0, "share_with_under_four_bonds": 0.0}, "largest_force_left_ev_angstrom": 0.594, "quench_ps": 13.8, "structure_from_learned_potential": {"lattice_angstrom": [[10.88, 0.0, 0.0], [0.0, 10.88, 0.0], [0.0, 0.0, 29.53]], "sites_fractional": [["Si", 0.9778, 0.9799, 0.4668], ["Si", 0.2787, 0.2693, 0.4548], ["Si", 0.9627, 0.4876, 0.463], ["Si", 0.2694, 0.7778, 0.4591], ["Si", 0.475, 0.9877, 0.4576], ["Si", 0.7493, 0.2997, 0.4642], ["Si", 0.4763, 0.4872, 0.4533], ["Si", 0.7798, 0.7619, 0.4644], ["Si", 0.114, 0.3745, 0.4186], ["Si", 0.3761, 0.1253, 0.4087], ["Si", 0.1191, 0.8815, 0.4162], ["Si", 0.3651, 0.6297, 0.4118], ["Si", 0.6209, 0.3826, 0.4092], ["Si", 0.8663, 0.134, 0.4242], ["Si", 0.6273, 0.8711, 0.4198], ["Si", 0.8779, 0.6298, 0.4125], ["Si", 0.9955, 0.246, 0.3717], ["Si", 0.2455, 0.9991, 0.3675], ["Si", 0.0039, 0.753, 0.3681], ["Si", 0.2401, 0.4979, 0.3693], ["Si", 0.5025, 0.2502, 0.3656], ["Si", 0.749, 0.0033, 0.373], ["Si", 0.5029, 0.7507, 0.3695], ["Si", 0.7524, 0.5054, 0.367], ["Si", 0.125, 0.125, 0.3224], ["Si", 0.375, 0.375, 0.3224], ["Si", 0.125, 0.625, 0.3224], ["Si", 0.375, 0.875, 0.3224], ["Si", 0.625, 0.125, 0.3224], ["Si", 0.875, 0.375, 0.3224], ["Si", 0.625, 0.625, 0.3224], ["Si", 0.875, 0.875, 0.3224], ["Si", 0.0, 0.0, 0.2763], ["Si", 0.25, 0.25, 0.2763], ["Si", 0.0, 0.5, 0.2763], ["Si", 0.25, 0.75, 0.2763], ["Si", 0.5, 0.0, 0.2763], ["Si", 0.75, 0.25, 0.2763], ["Si", 0.5, 0.5, 0.2763], ["Si", 0.75, 0.75, 0.2763], ["Si", 0.125, 0.375, 0.2303], ["Si", 0.375, 0.125, 0.2303], ["Si", 0.125, 0.875, 0.2303], ["Si", 0.375, 0.625, 0.2303], ["Si", 0.625, 0.375, 0.2303], ["Si", 0.875, 0.125, 0.2303], ["Si", 0.625, 0.875, 0.2303], ["Si", 0.875, 0.625, 0.2303], ["Si", 0.0, 0.25, 0.1842], ["Si", 0.25, 0.0, 0.1842], ["Si", 0.0, 0.75, 0.1842], ["Si", 0.25, 0.5, 0.1842], ["Si", 0.5, 0.25, 0.1842], ["Si", 0.75, 0.0, 0.1842], ["Si", 0.5, 0.75, 0.1842], ["Si", 0.75, 0.5, 0.1842], ["Si", 0.125, 0.125, 0.1382], ["Si", 0.375, 0.375, 0.1382], ["Si", 0.125, 0.625, 0.1382], ["Si", 0.375, 0.875, 0.1382], ["Si", 0.625, 0.125, 0.1382], ["Si", 0.875, 0.375, 0.1382], ["Si", 0.625, 0.625, 0.1382], ["Si", 0.875, 0.875, 0.1382], ["Si", 0.0006, 0.9997, 0.0891], ["Si", 0.2506, 0.2478, 0.0883], ["Si", 0.0056, 0.4941, 0.0931], ["Si", 0.2605, 0.7442, 0.0917], ["Si", 0.5018, 0.9936, 0.0891], ["Si", 0.753, 0.2446, 0.0924], ["Si", 0.4993, 0.4967, 0.091], ["Si", 0.7531, 0.7509, 0.0915], ["Si", 0.1221, 0.3755, 0.0409], ["Si", 0.3742, 0.1164, 0.0419], ["Si", 0.1371, 0.8694, 0.0477], ["Si", 0.3849, 0.6228, 0.0407], ["Si", 0.6248, 0.3661, 0.0479], ["Si", 0.8708, 0.1251, 0.041], ["Si", 0.6317, 0.867, 0.0405], ["Si", 0.879, 0.6172, 0.0496], ["Si", 0.9604, 0.2849, 0.9962], ["Si", 0.2571, 0.98, 0.9945], ["Si", 0.0218, 0.7283, 0.0065], ["Si", 0.23, 0.5254, 0.9962], ["Si", 0.5175, 0.2301, 0.9983], ["Si", 0.7227, 0.0218, 0.9928], ["Si", 0.553, 0.7009, 0.9943], ["Si", 0.754, 0.4903, 0.0047], ["Zr", 0.9015, 0.6114, 0.8468], ["N", 0.7097, 0.933, 0.7543], ["O", 0.5098, 0.7507, 0.5959], ["N", 0.4625, 0.2459, 0.8487], ["O", 0.2736, 0.4941, 0.9433], ["N", 0.137, 0.2244, 0.5897], ["Zr", 0.1226, 0.1092, 0.8992], ["Hf", 0.8764, 0.6736, 0.6415], ["N", 0.0218, 0.4798, 0.8763], ["Hf", 0.0621, 0.6692, 0.7509], ["Hf", 0.1864, 0.0883, 0.5486], ["O", 0.4097, 0.6635, 0.6823], ["O", 0.0012, 0.2356, 0.9451], ["O", 0.3729, 0.9687, 0.7634], ["O", 0.2587, 0.4892, 0.8489], ["N", 0.884, 0.508, 0.6831], ["N", 0.6033, 0.4437, 0.6775], ["Hf", 0.4212, 0.6162, 0.5504], ["Hf", 0.5573, 0.6164, 0.6471], ["O", 0.6162, 0.1248, 0.9815], ["Hf", 0.8821, 0.8549, 0.9128], ["N", 0.5348, 0.5616, 0.4992], ["Hf", 0.1201, 0.3366, 0.8379], ["Hf", 0.0905, 0.9016, 0.6791], ["Hf", 0.375, 0.8574, 0.6228], ["O", 0.7558, 0.6797, 0.5103], ["O", 0.4004, 0.2662, 0.6832], ["Zr", 0.7012, 0.5187, 0.5329], ["O", 0.1175, 0.5212, 0.6086], ["O", 0.0174, 0.7191, 0.8928], ["O", 0.9734, 0.7137, 0.5853], ["Hf", 0.402, 0.8567, 0.9], ["N", 0.0602, 0.9091, 0.7455], ["O", 0.7633, 0.971, 0.943], ["O", 0.9629, 0.1792, 0.7193], ["Hf", 0.773, 0.1306, 0.7428], ["O", 0.2163, 0.2774, 0.8934], ["Hf", 0.4912, 0.3511, 0.6281], ["O", 0.5088, 0.0601, 0.5039], ["O", 0.78, 0.9203, 0.8432], ["O", 0.531, 0.7259, 0.8583], ["O", 0.3043, 0.9821, 0.5835], ["O", 0.1214, 0.6316, 0.9762], ["O", 0.2338, 0.7288, 0.5094], ["O", 0.6574, 0.4548, 0.7819], ["O", 0.7005, 0.0502, 0.57], ["O", 0.3845, 0.371, 0.467], ["Zr", 0.6751, 0.8827, 0.6897], ["Hf", 0.2668, 0.3672, 0.7233], ["Hf", 0.8896, 0.3573, 0.9064], ["O", 0.3197, 0.4518, 0.6459], ["O", 0.045, 0.0165, 0.5147], ["O", 0.7608, 0.4799, 0.8746], ["Zr", 0.63, 0.3391, 0.8448], ["O", 0.7392, 0.2413, 0.8903], ["Hf", 0.1143, 0.6409, 0.5534], ["O", 0.5694, 0.1671, 0.7342], ["O", 0.0319, 0.5536, 0.5049], ["O", 0.2944, 0.0055, 0.8838], ["O", 0.7731, 0.5341, 0.6019], ["N", 0.172, 0.1265, 0.8245], ["O", 0.1773, 0.5414, 0.7188], ["O", 0.8162, 0.8635, 0.6403], ["O", 0.503, 0.7303, 0.7731], ["Hf", 0.3633, 0.0938, 0.8268], ["N", 0.8556, 0.3964, 0.9755], ["N", 0.5238, 0.5054, 0.5886], ["Hf", 0.7701, 0.5939, 0.7425], ["O", 0.1107, 0.3427, 0.6809], ["N", 0.5071, 0.4894, 0.8698], ["O", 0.3716, 0.8843, 0.4714], ["O", 0.7791, 0.7112, 0.8907], ["Hf", 0.3588, 0.7933, 0.738], ["O", 0.4976, 0.9547, 0.8461], ["Zr", 0.4007, 0.6068, 0.8264], ["N", 0.937, 0.5253, 0.7747], ["Zr", 0.8225, 0.046, 0.6183], ["O", 0.7359, 0.0662, 0.6762], ["N", 0.6529, 0.5833, 0.974], ["O", 0.3422, 0.8899, 0.9632], ["Zr", 0.1035, 0.0968, 0.7624], ["N", 0.9712, 0.2392, 0.8575], ["O", 0.3129, 0.197, 0.7583], ["Hf", 0.3815, 0.3614, 0.8985], ["O", 0.8765, 0.8721, 0.4783], ["O", 0.9999, 0.7424, 0.8101], ["O", 0.8893, 0.7415, 0.7292], ["O", 0.7763, 0.3116, 0.718], ["O", 0.6473, 0.2712, 0.6084], ["O", 0.9439, 0.813, 0.9725], ["Hf", 0.2326, 0.3837, 0.59], ["N", 0.2581, 0.8279, 0.6766], ["Hf", 0.6201, 0.8449, 0.813], ["Hf", 0.0631, 0.1863, 0.6513], ["O", 0.1889, 0.08, 0.6912], ["O", 0.1643, 0.0551, 0.9621], ["O", 0.053, 0.7111, 0.6728], ["O", 0.12, 0.3324, 0.7681], ["O", 0.246, 0.1936, 0.5006], ["O", 0.5216, 0.7463, 0.9412], ["O", 0.7553, 0.7034, 0.7999], ["O", 0.012, 0.0108, 0.6289], ["Hf", 0.8357, 0.1124, 0.853], ["O", 0.2985, 0.7148, 0.8757], ["O", 0.6583, 0.2855, 0.5102], ["O", 0.2514, 0.7011, 0.7778], ["O", 0.4901, 0.938, 0.6754], ["N", 0.6943, 0.693, 0.683], ["O", 0.2753, 0.5005, 0.5416], ["Hf", 0.2229, 0.6231, 0.6578], ["O", 0.9727, 0.9995, 0.8857], ["O", 0.275, 0.7055, 0.5961], ["N", 0.8323, 0.4208, 0.486], ["O", 0.4078, 0.4462, 0.757], ["O", 0.9122, 0.0621, 0.7888], ["O", 0.8869, 0.2319, 0.6306], ["Hf", 0.4075, 0.0959, 0.7132], ["Hf", 0.7749, 0.3821, 0.6476], ["Hf", 0.1554, 0.6004, 0.901], ["O", 0.4097, 0.2549, 0.578], ["Hf", 0.5647, 0.3588, 0.7365], ["O", 0.7225, 0.2017, 0.8042], ["Hf", 0.6282, 0.6102, 0.9043], ["Hf", 0.5731, 0.1707, 0.5506], ["O", 0.4605, 0.2976, 0.9537], ["Hf", 0.9637, 0.3816, 0.7277], ["Hf", 0.8881, 0.8719, 0.7817]]}, "structure_after_r2scan": {"lattice_angstrom": [[10.88, 0.0, 0.0], [0.0, 10.88, 0.0], [0.0, 0.0, 29.53]], "sites_fractional": [["Si", 0.9907, 0.9842, 0.4659], ["Si", 0.2789, 0.2818, 0.4569], ["Si", 0.9625, 0.4981, 0.4607], ["Si", 0.2702, 0.7765, 0.4618], ["Si", 0.4694, 0.9916, 0.4577], ["Si", 0.7602, 0.2978, 0.4643], ["Si", 0.4896, 0.4877, 0.457], ["Si", 0.7864, 0.7771, 0.463], ["Si", 0.1167, 0.3833, 0.4188], ["Si", 0.3701, 0.131, 0.4103], ["Si", 0.122, 0.877, 0.4159], ["Si", 0.375, 0.6314, 0.4156], ["Si", 0.6274, 0.3809, 0.4108], ["Si", 0.8764, 0.1377, 0.4243], ["Si", 0.6281, 0.8804, 0.4207], ["Si", 0.8743, 0.6367, 0.411], ["Si", 0.0003, 0.251, 0.3712], ["Si", 0.2463, 0.9993, 0.3676], ["Si", 0.0046, 0.7538, 0.367], ["Si", 0.2469, 0.5036, 0.3701], ["Si", 0.5028, 0.2515, 0.3666], ["Si", 0.7527, 0.007, 0.3728], ["Si", 0.5059, 0.7541, 0.3702], ["Si", 0.752, 0.5058, 0.3666], ["Si", 0.125, 0.125, 0.3224], ["Si", 0.375, 0.375, 0.3224], ["Si", 0.125, 0.625, 0.3224], ["Si", 0.375, 0.875, 0.3224], ["Si", 0.625, 0.125, 0.3224], ["Si", 0.875, 0.375, 0.3224], ["Si", 0.625, 0.625, 0.3224], ["Si", 0.875, 0.875, 0.3224], ["Si", 0.0, 0.0, 0.2763], ["Si", 0.25, 0.25, 0.2763], ["Si", 0.0, 0.5, 0.2763], ["Si", 0.25, 0.75, 0.2763], ["Si", 0.5, 0.0, 0.2763], ["Si", 0.75, 0.25, 0.2763], ["Si", 0.5, 0.5, 0.2763], ["Si", 0.75, 0.75, 0.2763], ["Si", 0.125, 0.375, 0.2303], ["Si", 0.375, 0.125, 0.2303], ["Si", 0.125, 0.875, 0.2303], ["Si", 0.375, 0.625, 0.2303], ["Si", 0.625, 0.375, 0.2303], ["Si", 0.875, 0.125, 0.2303], ["Si", 0.625, 0.875, 0.2303], ["Si", 0.875, 0.625, 0.2303], ["Si", 0.0, 0.25, 0.1842], ["Si", 0.25, 0.0, 0.1842], ["Si", 0.0, 0.75, 0.1842], ["Si", 0.25, 0.5, 0.1842], ["Si", 0.5, 0.25, 0.1842], ["Si", 0.75, 0.0, 0.1842], ["Si", 0.5, 0.75, 0.1842], ["Si", 0.75, 0.5, 0.1842], ["Si", 0.125, 0.125, 0.1382], ["Si", 0.375, 0.375, 0.1382], ["Si", 0.125, 0.625, 0.1382], ["Si", 0.375, 0.875, 0.1382], ["Si", 0.625, 0.125, 0.1382], ["Si", 0.875, 0.375, 0.1382], ["Si", 0.625, 0.625, 0.1382], ["Si", 0.875, 0.875, 0.1382], ["Si", 0.0007, 0.999, 0.0898], ["Si", 0.2492, 0.2488, 0.0894], ["Si", 0.0046, 0.4946, 0.0934], ["Si", 0.2592, 0.7445, 0.0923], ["Si", 0.5012, 0.9936, 0.09], ["Si", 0.7524, 0.2438, 0.0928], ["Si", 0.4988, 0.4959, 0.0919], ["Si", 0.7529, 0.7508, 0.0921], ["Si", 0.1179, 0.3722, 0.0415], ["Si", 0.3728, 0.1181, 0.044], ["Si", 0.1358, 0.8695, 0.048], ["Si", 0.3812, 0.6202, 0.0419], ["Si", 0.6228, 0.3651, 0.0488], ["Si", 0.8692, 0.1216, 0.0418], ["Si", 0.628, 0.8645, 0.0416], ["Si", 0.877, 0.6168, 0.0502], ["Si", 0.9549, 0.282, 0.9974], ["Si", 0.258, 0.9831, 0.997], ["Si", 0.0192, 0.7282, 0.0079], ["Si", 0.225, 0.5228, 0.9985], ["Si", 0.5158, 0.2282, 0.0004], ["Si", 0.7193, 0.0183, 0.995], ["Si", 0.5481, 0.6972, 0.9967], ["Si", 0.752, 0.489, 0.0065], ["Zr", 0.8932, 0.6022, 0.8476], ["N", 0.7038, 0.9166, 0.7554], ["O", 0.4958, 0.7241, 0.5939], ["N", 0.4485, 0.2392, 0.8501], ["O", 0.2659, 0.488, 0.9457], ["N", 0.1422, 0.2081, 0.5888], ["Zr", 0.1129, 0.1019, 0.9015], ["Hf", 0.8741, 0.6629, 0.6513], ["N", 0.0115, 0.4722, 0.878], ["Hf", 0.0552, 0.6476, 0.7485], ["Hf", 0.2139, 0.0864, 0.5469], ["O", 0.3883, 0.6534, 0.679], ["O", 0.9906, 0.2285, 0.9466], ["O", 0.4218, 0.9254, 0.7693], ["O", 0.248, 0.4815, 0.8523], ["N", 0.8628, 0.4914, 0.6836], ["N", 0.5732, 0.4221, 0.6757], ["Hf", 0.3981, 0.6135, 0.548], ["Hf", 0.5504, 0.5943, 0.643], ["O", 0.6146, 0.123, 0.9839], ["Hf", 0.8727, 0.8468, 0.9139], ["N", 0.5403, 0.5427, 0.509], ["Hf", 0.1117, 0.3261, 0.8397], ["Hf", 0.1003, 0.9017, 0.6825], ["Hf", 0.3672, 0.8406, 0.6264], ["O", 0.7571, 0.695, 0.5088], ["O", 0.4021, 0.2158, 0.6851], ["Zr", 0.7193, 0.5315, 0.5302], ["O", 0.1264, 0.4884, 0.6005], ["O", 0.0107, 0.7131, 0.8925], ["O", 0.96, 0.6703, 0.5926], ["Hf", 0.3978, 0.8534, 0.903], ["N", 0.0443, 0.904, 0.7459], ["O", 0.7574, 0.9653, 0.9449], ["O", 0.9337, 0.1709, 0.7288], ["Hf", 0.7566, 0.1113, 0.7458], ["O", 0.2034, 0.2728, 0.8973], ["Hf", 0.4583, 0.3216, 0.6317], ["O", 0.4907, 0.0637, 0.5051], ["O", 0.7628, 0.9072, 0.8453], ["O", 0.5263, 0.723, 0.8616], ["O", 0.3065, 0.9674, 0.5869], ["O", 0.1175, 0.63, 0.9781], ["O", 0.2447, 0.7323, 0.5149], ["O", 0.6362, 0.438, 0.7808], ["O", 0.6902, 0.0391, 0.5733], ["O", 0.3922, 0.3754, 0.4683], ["Zr", 0.6722, 0.8636, 0.6898], ["Hf", 0.2457, 0.3161, 0.7201], ["Hf", 0.8785, 0.35, 0.9075], ["O", 0.2795, 0.3805, 0.6541], ["O", 0.0735, 0.0201, 0.5108], ["O", 0.7492, 0.4712, 0.8748], ["Zr", 0.6191, 0.3301, 0.8455], ["O", 0.7267, 0.2348, 0.892], ["Hf", 0.1074, 0.6332, 0.5551], ["O", 0.56, 0.1379, 0.7401], ["O", 0.0187, 0.5779, 0.5024], ["O", 0.2807, 0.991, 0.8836], ["O", 0.7185, 0.5317, 0.6042], ["N", 0.1644, 0.1258, 0.829], ["O", 0.1676, 0.5144, 0.7182], ["O", 0.8059, 0.8421, 0.6404], ["O", 0.4921, 0.6915, 0.7784], ["Hf", 0.3571, 0.0837, 0.8282], ["N", 0.8514, 0.3934, 0.977], ["N", 0.4095, 0.486, 0.5989], ["Hf", 0.7481, 0.5797, 0.7467], ["O", 0.0702, 0.3318, 0.6831], ["N", 0.4971, 0.4824, 0.8735], ["O", 0.3657, 0.8897, 0.4725], ["O", 0.775, 0.6989, 0.8931], ["Hf", 0.3587, 0.7604, 0.7391], ["O", 0.4974, 0.954, 0.8537], ["Zr", 0.3926, 0.6001, 0.8328], ["N", 0.9212, 0.5093, 0.7761], ["Zr", 0.8157, 0.0276, 0.6199], ["O", 0.735, 0.0495, 0.6787], ["N", 0.6492, 0.5821, 0.9767], ["O", 0.3482, 0.8966, 0.9662], ["Zr", 0.0827, 0.0902, 0.7667], ["N", 0.9594, 0.2298, 0.8598], ["O", 0.2992, 0.1401, 0.7599], ["Hf", 0.3696, 0.3537, 0.9015], ["O", 0.8861, 0.8814, 0.4808], ["O", 0.9922, 0.7253, 0.8082], ["O", 0.8794, 0.7217, 0.7258], ["O", 0.7478, 0.2936, 0.7154], ["O", 0.6267, 0.2786, 0.6048], ["O", 0.9424, 0.8103, 0.9726], ["Hf", 0.2488, 0.3638, 0.5717], ["N", 0.2843, 0.8856, 0.6885], ["Hf", 0.5992, 0.8433, 0.8124], ["Hf", 0.0493, 0.1839, 0.6455], ["O", 0.1545, 0.1002, 0.6957], ["O", 0.1646, 0.0569, 0.9644], ["O", 0.0712, 0.7039, 0.677], ["O", 0.1055, 0.3078, 0.7694], ["O", 0.2438, 0.2397, 0.5094], ["O", 0.5111, 0.7372, 0.944], ["O", 0.7447, 0.6943, 0.8007], ["O", 0.0029, 0.9988, 0.6333], ["Hf", 0.8238, 0.1016, 0.8562], ["O", 0.2913, 0.7088, 0.8796], ["O", 0.6748, 0.2676, 0.5095], ["O", 0.2355, 0.6859, 0.7768], ["O", 0.5072, 0.9223, 0.6674], ["N", 0.6664, 0.6731, 0.6887], ["O", 0.251, 0.5075, 0.53], ["Hf", 0.2229, 0.5614, 0.6544], ["O", 0.9628, 0.9919, 0.8881], ["O", 0.2447, 0.7039, 0.6042], ["N", 0.8374, 0.4253, 0.4859], ["O", 0.3844, 0.3952, 0.7526], ["O", 0.8983, 0.0422, 0.7945], ["O", 0.8681, 0.2186, 0.6295], ["Hf", 0.4031, 0.0461, 0.7143], ["Hf", 0.7491, 0.3656, 0.6484], ["Hf", 0.1462, 0.5938, 0.9028], ["O", 0.4042, 0.2246, 0.5762], ["Hf", 0.5492, 0.3282, 0.7354], ["O", 0.7135, 0.1946, 0.8065], ["Hf", 0.6214, 0.605, 0.9067], ["Hf", 0.5768, 0.1648, 0.55], ["O", 0.4552, 0.2929, 0.9557], ["Hf", 0.94, 0.3629, 0.7298], ["Hf", 0.8786, 0.8552, 0.7825]]}, "definitions": "The barrier for holes is the channel's valence edge less the insulator's, and that for electrons is the insulator's conduction edge less the channel's. By our own rule, the glass's valence edge passes over one filled level for every 20 anions, which in oxides usually puts it 0.2 to 0.7 eV under the highest, and with nitrogen can put it further. Its conduction edge passes over up to as many empty levels that are spread over fewer than ten atoms.", "run_times": ["r²SCAN and HSE06 on the channel's crystal in our DFT code (8 atoms): 26 s on 16 vCPUs (Intel Xeon).", "melt, quench and vibrations of the glass with PET-MAD, 6 runs (99 atoms): 2,174 to 2,354 s each on 4 vCPUs (AMD EPYC).", "r²SCAN relaxation of the glass in our DFT code, 6 runs (99 atoms): 204 to 895 s each on 16 vCPUs (AMD EPYC, Intel Xeon).", "levels of the glass in our DFT code, once with HSE06 and twice with dielectric-dependent PBE0, 6 runs (99 atoms): 381 to 1,133 s each on 16 vCPUs (AMD EPYC, Intel Xeon).", "melt and quench of the insulator on the channel with PET-MAD, 10 runs (215 atoms): 589 to 1,355 s each on 16 vCPUs (AMD EPYC, Intel Xeon).", "r²SCAN relaxation of the stack in our DFT code, 10 runs (215 atoms): 275 to 471 s each on 16 vCPUs (Intel Xeon)."]}